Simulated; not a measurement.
{"formula": "CsAgHfTe3", "space_group": "P2_1/m", "property": "point defect", "of": {"defect": "Te vacancy", "site": ["Te", "2e", 0.5338, 0.25, 0.8705]}, "method": {"name": "r²SCAN+rVV10 supercell at one k-point, searched from several starting structures in PBEsol, corrected for its size, and set against HSE06's band edges", "program": "VASP 6.6.1, with our DFT code for the band edges and the permittivity, and pydefect 0.10.1 for the correction", "known_error": "Seven anion vacancies' levels were 0.6 eV from measured ones on average; formation energies were 0.5 eV off for Schottky and Frenkel pairs, nearly all in halides, and a like calculation of neutral oxygen vacancies was 0.8 eV off."}, "notes": ["The remaining notes are on the crystal's structure and ground state.", "r²SCAN+rVV10 puts Cu's and Ag's filled d levels too high, so such a compound's gap is typically 0.6 to 1.1 eV too narrow, and can close.", "With spin–orbit coupling a gap in r²SCAN+rVV10 is usually too narrow, so it needn't be nearer the real one than the gap without."], "caution": "Some of these results are doubtful; see the notes after them.", "values": {"host_band_gap_eV": 0.77, "stable_charges": [2, 1], "further_charges_may_be_stable": true, "transition_levels": [{"charges": "+2/+1", "above_valence_band_eV": null, "below_conduction_band_eV": null}], "formation_energy_with_fermi_level_at_valence_band_top_eV": {"+2": 1.22, "+1": null}, "formation_energy_with_fermi_level_in_mid_gap_eV": 2.0, "growth_for_these_energies": {"favours_the_defect": "most", "chemical_potentials_from_elements_at_0_K_eV": {"Te": -0.87}, "in_equilibrium_with": ["elemental Ag", "solid HfTe₂ from the Materials Project", "solid Cs₂HfTe₃ from Alexandria"]}, "opposite_growth": {"chemical_potentials_from_elements_at_0_K_eV": {"Te": 0.0}, "in_equilibrium_with": ["elemental Te"], "adds_to_formation_energy_eV": 0.87}, "unpaired_electrons": {"+2": 0, "+1": 1}}, "structure": {"cell": {"a": 9.495, "b": 4.231, "c": 10.968, "beta": 113.51}, "sites": [["Cs", "2e", 0.2496, 0.25, 0.2774], ["Ag", "2e", 0.0723, 0.25, 0.6004], ["Hf", "2e", 0.6935, 0.25, 0.1632], ["Te", "2e", 0.1119, 0.25, 0.8663], ["Te", "2e", 0.5338, 0.25, 0.8705], ["Te", "2e", 0.7472, 0.25, 0.4348]], "relaxed_in": "r²SCAN+rVV10", "starting_structure": "a calculated one, made by putting other elements into a structure from the Materials Project or the Crystallography Open Database and relaxing it with the learned potential PET-OMat"}, "ground_state": {"method": "r²SCAN+rVV10", "program": "our DFT code", "energy_above_hull_meV_per_atom": 0, "magnetic_order": "none"}, "notes_on_the_results": {"notes": ["Charges from +2 to 0 were calculated, in a supercell of 48 atoms whose images lie 11.3 Å apart. There, at one mean-value k-point, away from Γ, VASP relaxed eight defect structures with PBEsol, and then, with r²SCAN+rVV10, the best at each charge that the defect held. A relaxation stops, often at its first step in the second functional, once it is predicted to gain under 4 meV more in the first or 8 meV in the second, and that gain is counted. One that runs out of steps may have up to 50 meV left. The size correction (after Kumagai and Oba) uses a static permittivity of 8 to 24 by axis, from our DFT code's perturbation theory with r²SCAN. That functional gives this crystal a direct gap of only 0.49 eV, so the permittivity is a rough one, from a coarse k-mesh that avoids the points of high symmetry. Of three sites it is on the one that is lowest at a charge of +2, by 0.08 and 0.26 eV in PBEsol. Its other charges were started only there, and on another site its levels may differ.", "Aligned by the mean electrostatic potential, HSE06's valence-band top lies 0.19 eV below r²SCAN+rVV10's, and its conduction-band bottom 0.15 eV above r²SCAN+rVV10's, whose gap is 0.43 eV with the supercell's settings. These values leave out spin–orbit coupling, which narrows the ground state's gap by 0.13 eV. Unless it is said below, a deep level stays put while those edges move, so its depth changes by that edge's shift.", "It isn't known whether the defect can turn negative.", "At a charge of +2, its 3 nearest Hf (at first 2.94 Å away) move about 0.3 Å outwards. At a charge of +1 the defect has the localised electron. 25% of its orbital is on one Hf, with 55% in all on three more Hf, up to 8.0 Å away. The first Hf's 6 bonds to Te, of 2.80 to 2.96 Å, change by between −0.01 and +0.03 Å. Farther out, one Te at 6.70 Å moves most, by 0.16 Å.", "The following capture's numbers are only for information, and aren't settled, since the energy of one of its two charges isn't. At a charge of +1 the defect can capture a hole from the valence-band top, which frees 0.43 eV. The atoms then move, by 4.4 amu^½ Å in mass-weighted distance, and give 0.23 eV to phonons, so the emission peaks at 0.21 eV. Of that relaxation, 0.06 eV is the correction for the cell's size, mostly for the ions' polarisation beyond it. The motion and its forces are only those within the cell. By the forces that set off that motion, the phonons' mean energy is 13 meV, and so the Huang–Rhys factor is 18. That makes the band 0.13 eV wide at half its height in the cold, and 0.26 eV at 300 K. The two states' parabolas cross 0.05 eV up, which is the classical barrier to capture without light. Any error in HSE06's gap passes into these energies.", "At a charge of +1 the electron is loosely trapped. In our tests such ones came out up to 1.1 eV deeper than in HSE06, so that charge's energy and levels aren't settled. Whether a charge more negative than +1 is stable isn't known, since that turns on an energy that this method can't give.", "These numbers aren't settled, and are only for information. With the Fermi level at the valence-band top, the formation energy came out at 1.66 eV at a charge of +1 and 2.38 eV or less at 0. A bound isn't a run's energy, but that of the next charge with a weakly bound carrier added. A localised carrier's energy is from an orbital of the distorted cell without it, and moves with its band edge from r²SCAN to HSE06. Counted from the valence-band top, the runs put the level (+2/+1) at 0.43 eV."]}, "run_times": {"this_property": ["Our DFT code, r²SCAN single point (12 atoms, 24 k-points): 13 s on 4 vCPUs (Intel Xeon).", "Our DFT code, r²SCAN single point (12 atoms, 120 k-points): 12 s on 16 vCPUs (Intel Xeon).", "Our DFT code, r²SCAN single point with band energies (12 atoms, 60 k-points, bands at 118 k-points): 37 s on 16 vCPUs (Intel Xeon).", "Our DFT code, r²SCAN single point with band energies, 2 runs (12 atoms): 26 s (48 k-points, bands at 4 k-points) and 41 s (60 k-points, bands at 21 k-points) on 4 vCPUs (Intel Xeon).", "Our DFT code, HSE06 single point, 2 runs (12 atoms, 48 k-points): 2.1 to 2.3 min each on 32 vCPUs (Intel Xeon).", "Our DFT code, r²SCAN DFPT permittivity and Born charges with their ground state (12 atoms, 30 k-points): 3.0 min on 16 vCPUs (AMD EPYC).", "Our DFT code, r²SCAN DFPT Γ-point phonons with their ground state (12 atoms, 30 k-points): 29 min on 16 vCPUs (Intel Xeon).", "pydefect, finite-size charge corrections, 10 runs: 2 s each on 4 vCPUs, summing to 20 s.", "Its runs, timed or not, include those on the perfect crystal, and any on an element, but not those behind its hull of competing phases."]}}